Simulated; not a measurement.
{"formula": "YAu2Al", "space_group": "P6_3/mmc", "property": "optical response and colour of a metal", "method": {"name": "r²SCAN", "program": "dft", "known_error": "In our tests on 21 metals, its reflectance near 633 nm missed the measured one by 4 percentage points in the median, but by 19 to 28 in copper, TiN and AuAl₂, and in an earlier test by 38 in VN."}, "notes": ["The spectrum is that of independent particles, without local fields or spin–orbit coupling. The free electrons' damping isn't calculated, but taken as 0.1 eV. The transitions between bands are smeared by 0.1 eV, and their lifetimes, which would smooth peaks and dips, are left out.", "A reflectance is a flat surface's at normal incidence, and the colour is that of its mirror reflection in daylight. They and ε are means over polarisations. The film is free-standing and has that mean ε, and the sunlight is AM1.5G. The sphere is far smaller than the wavelength, and a value for a range is a mean over photon energy.", "r²SCAN puts the filled d bands of Au too high, so any transitions from them begin too low, in a true metal by some tenths of an eV.", "The lowest plasmon is taken as the first energy at which ε₁ rises through zero with an ε₂ under 2, or under 5 if that zero is sharp. The strongest peak of energy loss can lie far higher. Over 8 eV ε₁ often grazes zero, so the plasmon can be many eV wide, and another zero could have counted. Its energy hasn't been tested against measurement."], "values": {"unscreened_plasma_energy_of_free_electrons_eV": 4.74, "least_unscreened_plasma_energy_over_polarisations_eV": 3.98, "polarisation_of_plasmon_and_onset": "across c", "lowest_plasmon_eV": 13.26, "interband_onset_eV": null, "reflectance_percent": {"450 nm": 44, "550 nm": 45, "633 nm": 46, "650 nm": 46}, "permittivity_at_633_nm": {"ε1": -0.77, "ε2": 11}, "interband_ε2": {"0.5 eV": 32, "0.75 eV": 50, "1 eV": 44, "1.25 eV": 27, "1.5 eV": 13, "2 eV": 11, "3 eV": 10, "5 eV": 7.7}, "plasmonic_quality_−ε1/ε2_at_633_nm": 0.07, "colour_CIELAB": {"L*": 73, "a*": -1, "b*": 2, "C*": 2}, "sunlight_absorbed_by_an_opaque_piece_percent": 41, "daylight_through_a_10_nm_film_percent": 35, "width_of_hyperbolic_range_eV": 0.0, "absorption_of_a_small_sphere_in_water_um2_per_um3": {"400 to 700 nm": 21, "700 to 1350 nm": 6.7}, "mean_interband_ε2_from_800_to_2500_nm": 35}, "structure": {"cell": {"a": 4.5, "c": 9.151}, "sites": [["Y", "2c", "1/3", "2/3", 0.25], ["Au", "4f", "1/3", "2/3", 0.5834], ["Al", "2a", 0, 0, 0]], "relaxed_in": "r²SCAN", "starting_structure": "a calculated one from the Alexandria database"}, "ground_state": {"method": "r²SCAN", "program": "dft", "energy_above_hull_meV_per_atom": 16, "magnetic_order": "none"}, "notes_on_the_results": {"notes": ["The free electrons' plasma energy is 4.74 eV (5.1 across c and 4.0 along c). The plasmon is given for light polarised across c, where the crystal conducts best. That polarisation's ε₁ first rises through zero at 2.14 eV, but with an ε₂ of 11 that is too damped to count as a plasmon. The lowest zero that is sharp, or has little loss, is the plasmon at 13.26 eV.", "Up to 8 eV, the mean ε₂ of the transitions between bands has local peaks of 51 at 0.8 eV and 13 at 2.4 eV. For light polarised across c, the ε₂ of the transitions between bands is already over 1 at 0.3 eV, the lowest energy that is looked at, so no onset is given. A clear window, in which it stays under 1 just above the plasmon, is looked for only where the plasmon lies under 5 eV.", "At 633 nm, by axis, ε is −1.2 + 10i across c and 0.18 + 13i along c.", "The absorption of a small sphere of it in water has no strong, clear peak between 0.5 and 5 eV, but rises to 56 μm² per μm³ by 5 eV. The sphere's plasmon needs ε₁ near −3.5 and a small ε₂.", "From 5.03 eV to 7.39 eV, ε₁ is negative for one polarisation and positive for another, and that is the widest of several such stretches. But to count as hyperbolic it has to be larger in size than ε₂ in both, and no such range is 0.05 eV wide. Within that stretch it comes nearest at 5.98 eV, where ε is −2.1 + 6.1i across c and 1.7 + 4.7i along c."]}, "run_times": {"this_property": ["r²SCAN single point with independent-particle optics (8 atoms, 500 k-points, 57 empty bands): 17 min on 4 vCPUs (AMD EPYC)."]}}